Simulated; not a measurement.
{"fragment": "CH", "formula": "CH", "face": "γ-TiAl(110)", "about": "Part of a network of reactions for the thermal atomic layer deposition of TiAl on itself. The slab was cut from the crystal at rev-vdW-DF2's lattice (a = 2.808, c = 4.064 Å), and is 8.4 Å thick, with its lowest 57% of atoms held and Al outermost. Its indices are those of the usual four-atom cell, whose a is √2 times that one. In rev-vdW-DF2 it had the lowest surface energy, by only 1 to 3%, of 8 endings of 5 low-index faces that aren't polar, each in its smallest cell, at chemical potentials midway between those of the film's equilibria with its two neighbouring solids. In rev-vdW-DF2's tests of this slab with Cl, CO and an adatom, a finer k-mesh than the energies' moved an energy of adsorption by up to 0.02 eV (1.3%), a wider cell (where the site was the same) by 0.02 eV (1.4%), and more held layers by 0.09 eV (6.0%), where the percentages are of those energies' mean size. The film is taken to be this form of the crystal, though it may grow in another, or be amorphous. The clean slab has no moment in rev-vdW-DF2, but r²SCAN+rVV10 has a magnetic state that is 5 meV an atom lower, which isn't used.", "method": "Plane-wave PAW DFT. rev-vdW-DF2 made the structures and vibrations, from starts that learned potentials proposed, and r²SCAN+rVV10, optB88-vdW and RPBE are single points on those structures. optB88-vdW is close kin to rev-vdW-DF2, so their agreement shows little, and RPBE has no dispersion, so it binds large fragments too weakly. A star marks what is adsorbed. Each fragment is alone in its cell on a clean face, where a film that grows is crowded and rough. Energies are electronic, with no zero-point energy unless they say so. The slab is Al48Ti36, with its lowest 48 atoms held, in a cell of 1.37 nm² by 22.5 Å, with a dipole correction. Its k-mesh is 2×2 shifted for structures and 3×3 for energies, which are extrapolated from a Gaussian smearing of 0.2 eV. Each energy had a search for lower electronic states. rev-vdW-DF2's also tested for a magnet, and the other methods have spin only where it found one. Free molecules and solids were relaxed in rev-vdW-DF2 too, in cells and meshes of their own, and each method has one cutoff for them and the slab. Atoms count as bonded within 1.22 times the sum of their covalent radii plus 0.1 Å, and hollows of different stacking aren't told apart. Wavenumbers are with the slab held still, so by the reduced mass the stretch of a bond to one of its atoms is too low, by up to about half where that atom is much the lighter.", "search": "The learned potential PET-MAD relaxed 32 starts, which were made by docking it at random sites. It then tried 16 changes to the lowest. Another learned potential relaxed 48 more starts. DFT relaxed 2 of the proposed structures.", "known_errors": ["Against 9 binding energies of H, O and small molecules on Ru, Rh and Ir, derived from measurements, the mean absolute error was 0.33 eV (29% of the mean size) in rev-vdW-DF2, 0.49 (43%) in r²SCAN+rVV10, 0.33 (29%) in optB88-vdW and 0.29 (25%) in RPBE. In rev-vdW-DF2, all of them were too strong. RPBE's error is mostly that of NH₃ and two alkanes, which it binds too weakly or not at all. In rev-vdW-DF2, 7 differences between them of over 0.2 eV (0.61 on average) were 25% off, and 100% had the right sign. So rev-vdW-DF2 missed our pass mark (0.2 eV and 25%, with differences under 50% off and 85% right in sign). Trends between faces are barely tested. No measured case had a halogen, a precursor or a large ligand, or was on Mo or a compound.", "A random 75 early fragments were searched again, about three times as hard and from another seed. In rev-vdW-DF2 that found a state over 0.1 eV lower (3% of a mean formation energy) in 6 of them, by at most 0.8 eV. The larger ones among them had had about 50 to 65 starts on PET-MAD, where later ones have 112."], "formation_energy_eV": {"reaction": "CH4(g) → CH* + 1.5 H2(g)", "rev-vdW-DF2": 0.69, "r²SCAN+rVV10": 0.75, "optB88-vdW": 0.67, "RPBE": 1.13, "range": "0.46 eV, 57% of their mean size (0.08 eV without RPBE)", "signs": "agree"}, "in_rev-vdW-DF2": {"bonded": "C to 2 Al and 2 Ti", "bonds_to_the_slab_Å": {"C1–Al(s)": [2.07, 2.07], "C1–Ti(s)": [2.14, 2.15]}, "own_bonds_Å": {"C1–H2": 1.11}, "bader_charge_e": -1.84, "bader_charges_e": {"C1": -1.86, "H2": 0.02}, "work_function_eV": {"clean": 4.29, "with_it": 4.18}, "d_band_centre_of_the_bonded_atoms_when_clean_eV": 1.13, "largest_move_of_a_slab_atom_Å": 0.06, "wavenumbers_cm-1": "194 470 528 547 728 2930", "structure_Å": "C1 0.00 0.00 0.33; H2 0.00 -0.01 1.43; Ti(s) 0.00 -1.40 -1.30; Ti(s) 0.00 1.39 -1.30; Al(s) 2.05 -0.01 0.06; Al(s) -2.05 0.00 0.06"}, "run_times": ["a search for a fragment's poses with the learned potential PET-MAD (86 atoms): 123 s on 16 vCPUs (Intel Xeon).", "relaxations with a learned potential, and not DFT (86 atoms): 13 s on one shared H100.", "rev-vdW-DF2 relaxation of a slab, 3 runs (84 to 86 atoms): 24 to 140 s each on 16 vCPUs (AMD EPYC).", "rev-vdW-DF2 single point on a slab, with a search for lower electronic states, 3 runs (84 to 86 atoms): 16 to 269 s each on 16 vCPUs (AMD EPYC).", "r²SCAN+rVV10 single point on a slab, with a search for lower electronic states, 2 runs (84 to 86 atoms): 80 to 135 s each on 16 vCPUs (AMD EPYC).", "optB88-vdW single point on a slab, with a search for lower electronic states, 2 runs (84 to 86 atoms): 35 to 97 s each on 16 vCPUs (AMD EPYC, Intel Xeon).", "RPBE single point on a slab, with a search for lower electronic states, 2 runs (84 to 86 atoms): 23 to 34 s each on 16 vCPUs (AMD EPYC).", "rev-vdW-DF2 force constants of an adsorbate by finite differences in the DFT code (86 atoms): 225 s on 16 vCPUs (AMD EPYC)."]}